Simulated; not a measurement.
{"formula": "RbHgIF2", "space_group": "P2_1/m", "property": "spin–orbit splittings at the band edges", "method": {"name": "r²SCAN with spin–orbit coupling", "program": "dft", "known_error": "In our tests on 11 semiconductors with no atom heavier than tellurium, r²SCAN's split-off energies were typically 5% under the measured ones (in Carrier and Wei, arXiv:cond-mat/0403409), while its gaps are usually too narrow, and its spin splittings have had only one test against measurement (Sakano et al., arXiv:1205.3005)."}, "notes": ["The bands, and so the gap, were made self-consistent with spin–orbit coupling, with no atom moved.", "The crystal has an inversion, which with time reversal keeps every level twofold, so no band's spins are split.", "Coordinates of k are in the reciprocal axes of the conventional cell.", "The remaining notes are on the crystal's structure and ground state.", "The gap of a halide in r²SCAN+rVV10 is typically 25 to 35% too narrow, by our tests.", "With spin–orbit coupling a gap in r²SCAN+rVV10 is usually too narrow, so it needn't be nearer the real one than the gap without."], "caution": "Some of these results are doubtful; see the notes after them.", "structure": {"cell": {"a": 6.721, "b": 4.864, "c": 8.299, "beta": 97.08}, "sites": [["Rb", "2e", 0.1768, 0.25, 0.4003], ["Hg", "2e", 0.1732, 0.25, 0.9086], ["I", "2e", 0.5197, 0.25, 0.7924], ["F", "2e", 0.9676, 0.25, 0.6637], ["F", "2e", 0.968, 0.25, 0.085]], "relaxed_in": "r²SCAN+rVV10", "starting_structure": "a calculated one from the Alexandria database"}, "values": {"r²SCAN_gap_without_the_coupling_eV": 2.6, "r²SCAN_gap_with_the_coupling_eV": 2.3, "valence_top_at": "near k = (0.21, 0, −0.04)", "conduction_bottom_at": "Γ", "valence_spin_splitting_meV": 0, "valence_spin_splitting_coefficient_α_eV_Å": 0, "conduction_spin_splitting_meV": 0, "conduction_spin_splitting_coefficient_α_eV_Å": 0}, "ground_state": {"method": "r²SCAN+rVV10", "program": "dft", "energy_above_hull_meV_per_atom": 37, "magnetic_order": "none"}, "notes_on_the_results": {"notes": ["Without the coupling, the valence edge at the zone-boundary point k = (0.5, 0, 0) has three levels within 285 meV. With it, the second pair of levels there lies 362 meV lower than the first, and the third 641 meV lower. The closest fit to one threefold level has a split-off energy of 456 meV, with the reverse of the coupling's sign in p orbitals. That doesn't count as a value, since without the coupling another level lies only 90 meV beyond them, and may be among those pairs.", "Without the coupling, the conduction edge isn't a threefold level that lies clear of the other bands, so it gets no split-off energy."]}, "run_times": {"this_property": ["r²SCAN single point, 2 runs (10 atoms): 12 s (36 k-points) and 26 s (150 k-points) on 4 vCPUs (Intel Xeon).", "r²SCAN single point with band energies (10 atoms, 36 k-points, bands at 93 k-points): 8 s on 16 vCPUs (Intel Xeon).", "r²SCAN single point with band energies (10 atoms, 36 k-points, bands at 20 k-points): 19 s on 4 vCPUs (Intel Xeon).", "r²SCAN+SOC single point with band energies (10 atoms, 36 k-points, with a search for the band edges over many further k-points): 13 s on 16 vCPUs (Intel Xeon).", "Together these used 9.4 vCPU-minutes."]}}